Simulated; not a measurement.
{"formula": "AgNbTeO6", "space_group": "P-31c", "property": "electric field gradients and quadrupole couplings", "method": {"name": "r²SCAN", "program": "dft", "known_error": "In our tests on 74 crystals, 83 quadrupole couplings of various elements lay typically 10% from the measured ones, and within 25% four times in five, though small ones can be far off."}, "notes": ["The gradients are for atoms at rest. Vzz is the tensor's principal value of largest size. A coupling is the size of eQVzz/h, for the isotope's tabulated quadrupole moment Q (Stone, IAEA, INDC(NDS)-0833, 2021).", "Spin–orbit coupling is left out, which can move the gradients at and beside Te. In our tests it moved some heavy elements' by next to nothing, and Bi's in Bi₂Se₃ by over half.", "The remaining notes are on the crystal's structure and ground state.", "r²SCAN puts Cu's and Ag's filled d levels too high, so such a compound's gap is typically 0.8 to 1.5 eV too narrow, and can close."], "structure": {"cell": {"a": 5.298, "c": 10.131}, "sites": [["Ag", "2b", 0, 0, 0], ["Nb", "2c", "1/3", "2/3", 0.25], ["Te", "2d", "2/3", "1/3", 0.25], ["O", "12i", 0.0096, 0.3876, 0.6441]], "relaxed_in": "r²SCAN", "starting_structure": "a calculated one from the Alexandria database"}, "values": {"sites": {"Ag": {"Vzz_1e21_V_per_m2": 0.25, "asymmetry": 0.0}, "Nb": {"Vzz_1e21_V_per_m2": 6.68, "asymmetry": 0.0, "Vzz_axis": "along c", "isotope": "93Nb", "quadrupole_coupling_size_MHz": 51.7, "highest_NQR_line_MHz": 8.62}, "Te": {"Vzz_1e21_V_per_m2": 1.01, "asymmetry": 0.0}, "O": {"Vzz_1e21_V_per_m2": 8.81, "asymmetry": 0.4, "isotope": "17O", "quadrupole_coupling_size_MHz": 5.46, "highest_NQR_line_MHz": 1.59}}}, "ground_state": {"method": "r²SCAN", "program": "dft", "energy_above_hull_meV_per_atom": 37, "magnetic_order": "none"}, "notes_on_the_results": {"notes": ["By Löwdin's projections, Nb's d orbitals hold 2.96 electrons, and dxy + dx²−y² − (dxz + dyz)/2 − dz² is +0.16, with z along the axis of Vzz. These counts move charge from anions to cations, so they compare only between sites with like neighbours, and to about 0.03 electron. A positive imbalance makes Vzz more positive, but uneven p orbitals, which aren't counted, often outweigh it."]}, "run_times": {"this_property": ["r²SCAN single point with electric field gradients (18 atoms, 196 k-points): 11 s on 4 vCPUs (AMD EPYC).", "r²SCAN single point (18 atoms, 196 k-points): 17 s on 4 vCPUs (AMD EPYC).", "Together these used 1.9 vCPU-minutes."]}}